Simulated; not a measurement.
{"formula": "ScZrAl", "space_group": "P4/nmm", "property": "orbital make-up of the electronic states", "method": {"name": "r²SCAN, with Löwdin's projections of the states", "program": "our DFT code", "known_error": "In our tests on 61 crystals, our DFT code and VASP agreed within 0.05 eV on a centre and 1 point on a share nine times in ten, but another choice of orbitals often changes a share by 10 to 60% of itself, and typically moves a centre by 0.1 eV, or by 0.3 for an early metal's d and 0.7 for a metal's p."}, "notes": ["Our DFT code projects the states on free atoms' orbitals, made orthogonal by Löwdin's method, and our own script averages over energy, so counts and shares are approximate.", "A shell's centre is the mean energy of the middle 80% of its filled states, over all its element's atoms, and its marks are the means around their 10% and 90% points. Its count includes its share of the bonds, so a formally empty shell has one too.", "Energies are from the Fermi level, and states are counted down to −17 eV. A shell may have gaps between its marks, so its centre is a mean and needn't be a level. Weight in a distant band can pull a mark far out, and the centre too.", "Densities of states are of both spins, and are converged to about 5%, except beside narrow peaks and in dips. Those at the Fermi level are averaged over about 0.1 eV, so beside a steep edge they take in its tail.", "The rest of the states lies in shells that aren't named, such as most elements' outer s, or in no orbital, as between the atoms. Most metals' empty p shells aren't projected on, so their neighbours' counts and shares take in part of that weight.", "The d shell of Sc is wide enough to take in part of the neighbours' states, so its weight in the filled states and at the Fermi level can be too high."], "caution": "The crystal's structure or ground state is in some doubt; see the notes after the results.", "structure": {"origin_choice": 2, "cell": {"a": 3.119, "c": 12.948}, "sites": [["Sc", "2c", 0.25, 0.25, 0.0977], ["Zr", "2c", 0.25, 0.25, 0.4087], ["Al", "2c", 0.25, 0.25, 0.748]], "relaxed_in": "r²SCAN", "starting_structure": "a calculated one from the Alexandria database"}, "values": {"filled_shells": {"Sc 3d": {"electrons_per_atom": 1.9, "centre_eV": -1.21, "lower_mark_eV": -3.3, "upper_mark_eV": -0.3}, "Zr 4d": {"electrons_per_atom": 3.1, "centre_eV": -1.52, "lower_mark_eV": -3.6, "upper_mark_eV": -0.3}, "Al 3p": {"electrons_per_atom": 2.4, "centre_eV": -2.51, "lower_mark_eV": -5.6, "upper_mark_eV": -0.7}}, "states_at_the_fermi_level_per_eV_per_atom": 0.64, "mean_states_per_eV_per_atom_in_ranges_from_the_fermi_level": {"−1.5 to 0 eV": 0.86, "−0.3 to 0 eV": 0.65, "0 to 0.3 eV": 0.76, "0 to 1.5 eV": 0.95}, "shares_at_the_fermi_level_percent": {"Sc 3d": 42, "Zr 4d": 39, "Al 3p": 11, "the rest": 8}, "states_at_the_fermi_level_per_eV_per_atom_of_its_element": {"Sc 3d": 0.81, "Zr 4d": 0.74, "Al 3p": 0.22}}, "ground_state": {"method": "r²SCAN", "program": "our DFT code", "energy_above_hull_meV_per_atom": 82, "magnetic_order": "ferromagnetic", "kind_of_order_is_decided_in_this_method": false}, "notes_on_the_results": {"notes": ["Within 1.5 eV of the Fermi level the density of states, per eV and atom and averaged over about 0.1 eV, is highest (1.18) at +0.50 eV. Within 1.5 eV of the Fermi level it is lowest (0.58) at −0.10 eV.", "The remaining notes are on the crystal's structure and ground state.", "The magnetic order is undecided, since the lowest states are too close to rank with confidence. DFT often gives a metal weak moments that the real one lacks, so this one's may not be real."]}, "run_times": {"this_property": ["Our DFT code, r²SCAN single point with density of states (6 atoms, 363 k-points, 2,205-point k-mesh for the density of states, spin-polarised): 18 s on 16 vCPUs (Intel Xeon)."]}}